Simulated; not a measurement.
{"formula": "La2Au4Ga3Sb", "space_group": "P-4m2", "property": "optical response and colour of a metal", "method": {"name": "r²SCAN", "program": "dft", "known_error": "In our tests on 21 metals, its reflectance near 633 nm missed the measured one by 4 percentage points in the median, but by 19 to 28 in copper, TiN and AuAl₂, and in an earlier test by 38 in VN."}, "notes": ["The spectrum is that of independent particles, without local fields or spin–orbit coupling. The free electrons' damping isn't calculated, but taken as 0.1 eV. The transitions between bands are smeared by 0.1 eV, and their lifetimes, which would smooth peaks and dips, are left out.", "A reflectance is a flat surface's at normal incidence, and the colour is that of its mirror reflection in daylight. They and ε are means over polarisations. The film is free-standing and has that mean ε, and the sunlight is AM1.5G. The sphere is far smaller than the wavelength, and a value for a range is a mean over photon energy.", "r²SCAN puts the filled d bands of Au too high, so any transitions from them begin too low, in a true metal by some tenths of an eV. r²SCAN misplaces the f levels of La, so the transitions from or to them are unreliable.", "The lowest plasmon is taken as the first energy at which ε₁ rises through zero with an ε₂ under 2, or under 5 if that zero is sharp. The strongest peak of energy loss can lie far higher. Over 8 eV ε₁ often grazes zero, so the plasmon can be many eV wide, and another zero could have counted. Its energy hasn't been tested against measurement."], "structure": {"cell": {"a": 4.48, "c": 10.921}, "sites": [["La", "2g", 0, 0.5, 0.2367], ["Au", "1a", 0, 0, 0], ["Au", "1b", 0.5, 0.5, 0], ["Au", "2g", 0, 0.5, 0.6481], ["Ga", "1c", 0.5, 0.5, 0.5], ["Ga", "2g", 0, 0.5, 0.8771], ["Sb", "1d", 0, 0, 0.5]], "relaxed_in": "r²SCAN", "starting_structure": "a calculated one from the Alexandria database"}, "values": {"unscreened_plasma_energy_of_free_electrons_eV": 4.34, "least_unscreened_plasma_energy_over_polarisations_eV": 3.24, "polarisation_of_plasmon_and_onset": "across c", "lowest_plasmon_eV": 12.56, "interband_onset_eV": null, "reflectance_percent": {"450 nm": 51, "550 nm": 56, "633 nm": 55, "650 nm": 56}, "permittivity_at_633_nm": {"ε1": -2.7, "ε2": 18}, "interband_ε2": {"0.5 eV": 80, "0.75 eV": 36, "1 eV": 27, "1.25 eV": 20, "1.5 eV": 18, "2 eV": 18, "3 eV": 11, "5 eV": 7.7}, "plasmonic_quality_−ε1/ε2_at_633_nm": 0.15, "colour_CIELAB": {"L*": 79, "a*": -2, "b*": 4, "C*": 4}, "sunlight_absorbed_by_an_opaque_piece_percent": 40, "daylight_through_a_10_nm_film_percent": 25, "width_of_hyperbolic_range_eV": 0.0, "absorption_of_a_small_sphere_in_water_um2_per_um3": {"400 to 700 nm": 18, "700 to 1350 nm": 6.3}, "mean_interband_ε2_from_800_to_2500_nm": 31}, "ground_state": {"method": "r²SCAN", "program": "dft", "energy_above_hull_meV_per_atom": 59, "magnetic_order": "none"}, "notes_on_the_results": {"notes": ["The free electrons' plasma energy is 4.34 eV (4.8 across c and 3.2 along c). The plasmon is given for light polarised across c, where the crystal conducts best. With the transitions between bands, the lowest plasmon lies at 12.56 eV, where that polarisation's ε₁ rises through zero and ε₂, with the free electrons' part, is 0.97.", "For light polarised across c, the ε₂ of the transitions between bands is already over 1 at 0.3 eV, the lowest energy that is looked at, so no onset is given. A clear window, in which it stays under 1 just above the plasmon, is looked for only where the plasmon lies under 5 eV.", "At 633 nm, by axis, ε is −5.8 + 19i across c and 3.6 + 17i along c. Depending on the polarisation, it reflects 59% across c and 47% along c, a contrast of 12 points.", "The absorption of a small sphere of it in water has no strong, clear peak between 0.5 and 5 eV, but rises to 68 μm² per μm³ by 5 eV. The sphere's plasmon needs ε₁ near −3.5 and a small ε₂.", "From 1.43 eV to 2.40 eV, ε₁ is negative for one polarisation and positive for another, and that is the widest of several such stretches. But to count as hyperbolic it has to be larger in size than ε₂ in both, and no such range is 0.05 eV wide. Within that stretch it comes nearest at 2.00 eV, where ε is −5.2 + 18i across c and 3.7 + 17i along c."]}, "run_times": {"this_property": ["r²SCAN single point with independent-particle optics (10 atoms, 294 k-points, 147-point k-mesh for the optics, 165 bands, k·p interpolation between the k-points): 95 s on 4 vCPUs (AMD EPYC)."]}}